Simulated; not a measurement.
{"formula": "Ge4SeS3", "space_group": "P-1", "property": "a dopant's or impurity's charge states, levels and formation energy", "of": {"defect": "Au on Ge's site", "site": ["Ge", "2i", 0.1141, 0.2519, 0.1172]}, "series": ["Guests on Ge's site in Ge4SeS3 (P-1)", "Au on Ge's site in different crystals"], "results": {"r²SCAN+rVV10": {"method": {"name": "r²SCAN+rVV10 supercell at one k-point, searched from several starting structures in PBEsol, corrected for its size, and set against HSE06's band edges, with the energies of the states that are stable or nearly so from a larger supercell of 144 atoms at four k-points", "program": "VASP 6.6.1 for the supercells and the alignment of the band edges, and our DFT code for the host's permittivities, gap in HSE06 and competing phases, with our own scripts for the search, the relaxations and the size correction", "known_error": "As it's run here, against 33 measured levels of 4d and 5d metals on a site (21 in Si or Ge), this method was 0.18 eV off on average, or 14% of the gap (35% at worst), and mostly too high, where guessing mid-gap is 26% off. Any that it didn't find in the gap (5) count as at its edge. That passed our mark. As it's run here, 23 levels of single acceptors were 0.20 eV from measured ones on average, or 48% of their mean depth, and mostly too deep. It gave no value for 1 more, which may be the harder ones. The tests of the method as it's run here weren't blind: the calculation, and our rules for which values count, were refined after results on those cases had been seen, though nothing was fitted to them. With earlier builds and no larger supercell, a blind test missed our pass mark on 15 acceptors, whose depths were 0.20 eV from measured ones on average (75% of the mean depth), and mostly too large. Localised holes have come out as much as 0.8 eV too deep, which for Zn in Ga₂O₃ was 108% of the measured depth. Formation energies were checked only for 8 interstitial 3d metals in Si, and were 0.43 eV (16%) from measured ones on average, and mostly too low.", "formation_energies": "They are VASP's, all raised by 0.05 eV, which is our DFT code's difference from it on single points at a charge of −1, each with its own elements. That is because VASP's PAW files here are lighter."}, "values": {"host_band_gap_in_HSE06_eV": 1.62, "stable_charges": [1, 0, -1, -3], "further_charges_may_be_stable": true, "transition_levels": [{"charges": "+1/0", "above_valence_band_eV": null, "below_conduction_band_eV": null}, {"charges": "0/-1", "rests_on": "the carrier's orbital in the distorted cell without it, which avoids self-interaction", "above_valence_band_eV": 0.36, "below_conduction_band_eV": 1.25, "kind": "hole localised at the defect"}, {"charges": "-1/-3", "above_valence_band_eV": 1.12, "below_conduction_band_eV": 0.5}], "formation_energy_with_fermi_level_at_valence_band_top_eV": {"+1": 1.25, "0": 1.32, "-1": 1.69, "-2": 2.88, "-3": 3.92}, "formation_energy_with_fermi_level_in_mid_gap_eV": 0.88, "growth_for_these_energies": {"favours_the_defect": "most", "chemical_potentials_from_elements_at_0_K_eV": {"Au": 0.0, "Ge": 0.0}, "in_equilibrium_with": ["the phases into which the crystal would decompose, in its place", "elemental Au", "elemental Ge"]}, "unpaired_electrons": {"+1": 0, "0": 1, "-1": 0, "-3": 0}, "capture_of_a_carrier": {"check_of_the_relaxation_energy": {"method": "r²SCAN+rVV10 in VASP, on its own structures, corrected for each cell's size", "in_the_first_supercell_at_one_k_point_eV": 0.27, "in_144_atoms_with_four_k_points_eV": 0.26}, "charge_before": -3, "captures": "hole", "zero_phonon_line_eV": 1.05, "relaxation_energy_eV": 0.27, "mean_phonon_energy_meV": 17, "huang_rhys_factor": 15.5, "classical_barrier_to_nonradiative_capture_eV": 0.57, "emission_peak_if_radiative_eV": 0.78, "emission_width_at_300_K_eV": 0.28}}, "bader_charges": {"method": "Bader's partition of r²SCAN+rVV10's density in our DFT code, on VASP's structures and spins, in units of e. They are usually much smaller than formal charges.", "by_the_cell's_charge": {"+1": {"guest": 0.28, "atom_that_it_replaces": 0.81, "nearest_neighbours": [{"element": "Se", "count": 1, "mean_charge": -0.45, "in_the_perfect_crystal": -0.68}, {"element": "S", "count": 3, "mean_charge": -0.71, "in_the_perfect_crystal": -0.86}]}, "−1": {"guest": 0.11, "atom_that_it_replaces": 0.81, "nearest_neighbours": [{"element": "S", "count": 2, "mean_charge": -0.75, "in_the_perfect_crystal": -0.86}]}, "−3": {"guest": -0.27, "atom_that_it_replaces": 0.81, "nearest_neighbours": [{"element": "Ge", "count": 2, "mean_charge": 0.75, "in_the_perfect_crystal": 0.83}, {"element": "S", "count": 3, "mean_charge": -0.86, "in_the_perfect_crystal": -0.86}]}}}, "second_code": {"method": "Our DFT code repeated the stable states in r²SCAN+rVV10 as single points on VASP's structures and spins, with its own PAW files and its own energies of the elements. It then searched each for a lower electronic state, with the spin free and the atoms held. The structures, the band edges, any change in a larger supercell and any hydrogen-like estimate are taken from the first calculation, so those aren't checked. For a localised carrier only the closed shell at its structure was repeated, since its energy is taken from that.", "levels_above_valence_band": {"(0/−1)": {"VASP_eV": 0.36, "dft_eV": 0.37, "difference_as_percent_of_the_gap": 0.6}, "(−1/−3)": {"VASP_eV": 1.12, "dft_eV": 1.14, "difference_as_percent_of_the_gap": 1.6}}, "formation_energy_from_the_elements_in_mid_gap": {"VASP_eV": 0.83, "dft_eV": 0.88, "difference_as_percent": 6.3}, "search_by_charge": {"+1": "It found no state more than 0.05 eV lower.", "−1": "It found no state more than 0.05 eV lower.", "−3": "It found no state more than 0.05 eV lower."}}}, "HSE06": {"method": {"name": "HSE06 supercell at one k-point, with the atoms relaxed from where r²SCAN+rVV10 left them after a search in PBEsol, and corrected for its size, with r²SCAN+rVV10's changes of energy in a larger supercell of 144 atoms at four k-points", "program": "Our DFT code, after the semilocal runs in VASP 6.6.1, with our own scripts for the search, the relaxations and the size correction", "known_error": "As it's run here, against 33 measured levels of 4d and 5d metals on a site (21 in Si or Ge), this method was 0.12 eV off on average, or 10% of the gap (32% at worst), and mostly too high, where guessing mid-gap is 26% off. Any that it didn't find in the gap (6) count as at its edge. That passed our mark. As it's run here, 22 levels of single acceptors were 0.12 eV from measured ones on average, or 29% of their mean depth. It gave no value for 2 more, which may be the harder ones. The tests of the method as it's run here weren't blind: the calculation, and our rules for which values count, were refined after results on those cases had been seen, though nothing was fitted to them. It usually binds a localised hole less deeply than the study in r²SCAN does."}, "values": {"host_band_gap_eV": 1.64, "stable_charges": [1, 0, -1, -3], "transition_levels": [{"charges": "+1/0", "above_valence_band_eV": 0.08, "below_conduction_band_eV": 1.55}, {"charges": "0/-1", "above_valence_band_eV": 0.22, "below_conduction_band_eV": 1.42}, {"charges": "-1/-3", "above_valence_band_eV": 1.25, "below_conduction_band_eV": 0.39}]}}, "DD-RSH-CAM": {"method": {"name": "DD-RSH-CAM supercell at one k-point, with the atoms relaxed from where r²SCAN+rVV10 left them after a search in PBEsol, and corrected for its size, with r²SCAN+rVV10's changes of energy in a larger supercell of 144 atoms at four k-points", "program": "Our DFT code, after the semilocal runs in VASP 6.6.1, with our own scripts for the search, the relaxations and the size correction", "known_error": "As it's run here, against 31 measured levels of 4d and 5d metals on a site (21 in Si or Ge), this method was 0.17 eV off on average, or 13% of the gap (32% at worst), and mostly too high, where guessing mid-gap is 25% off. Any that it didn't find in the gap (6) count as at its edge. That passed our mark. It gave no value for 2 more. As it's run here, 20 levels of single acceptors were 0.53 eV from measured ones on average, or 122% of their mean depth, and mostly too deep. We count that as a miss. It gave no value for 4 more, which may be the harder ones. The tests of the method as it's run here weren't blind: the calculation, and our rules for which values count, were refined after results on those cases had been seen, though nothing was fitted to them. Localised holes have come out over 1 eV too deep, which for Li in MgO is over 150% of the measured depth."}, "values": {"host_band_gap_eV": 1.57, "stable_charges": [1, 0, -1, -3], "transition_levels": [{"charges": "+1/0", "above_valence_band_eV": 0.05, "below_conduction_band_eV": 1.52}, {"charges": "0/-1", "above_valence_band_eV": 0.2, "below_conduction_band_eV": 1.37}, {"charges": "-1/-3", "above_valence_band_eV": 1.25, "below_conduction_band_eV": 0.33}]}}}, "agreement": "The functionals r²SCAN+rVV10, HSE06 and DD-RSH-CAM agree that this defect can turn positive (a donor level) or negative (an acceptor level), and that it is stable at a charge of +1, 0, −1 and −3. A level counts here however deep it is, and needn't dope the crystal. Further charges may be stable in r²SCAN+rVV10. Of the levels that can be compared, (−1/−3) differs most: r²SCAN+rVV10, HSE06 and DD-RSH-CAM put it 69%, 76% and 80% of the way up their gaps, and differ by 11% of the gap. Levels that aren't settled in r²SCAN+rVV10 are left out of this comparison, and may differ more. These results aren't independent: the hybrids start from r²SCAN+rVV10's structures and spins, or from each other's, and try no other charge, and r²SCAN+rVV10 takes HSE06's band edges.", "formation_energy_from_the_elements_in_mid_gap": {"about": "The guest comes from its element at 0 K, and any atom that it replaces returns to its own, so no compound limits their chemical potentials. The Fermi level is in the middle of HSE06's gap, and each method has its own lowest charge there. The elements have r²SCAN's structures and magnetic orders in each method, but for weak moments and moves worth under 0.05 eV, and any change that r²SCAN found in a larger supercell is added in each. Unless it's noted otherwise, the r²SCAN and rev-vdW-DF2 values are VASP's, shifted by our DFT code's difference from it on single points in r²SCAN. The HSE06 value comes from the same code and supercells as its levels, with no dispersion forces. The rev-vdW-DF2 value comes from single points in VASP on r²SCAN's structures and spins, at each charge within 0.5 eV of the lowest in r²SCAN. HSE06's and rev-vdW-DF2's formation energies haven't been checked against measurements.", "r²SCAN+rVV10": {"program": "VASP, shifted towards our DFT code", "charge": -1, "energy_eV": 0.88}, "HSE06": {"program": "our DFT code", "charge": -1, "energy_eV": 0.75, "by_charge_with_fermi_level_at_valence_band_top_eV": {"+1": 1.27, "0": 1.35, "−1": 1.57, "−3": 4.07}}, "rev-vdW-DF2": {"program": "VASP, shifted towards our DFT code", "charge": -1, "energy_eV": 1.14}, "agreement": {"on_the_sign": "they agree", "spread_eV": 0.39, "spread_as_percent_of_the_mean_size": 42}}, "explaining_quantities": {"about": "These are for the first supercell, and the charges that came out stable, except those whose energy is only an estimate. Each functional relaxes from the last one's structure, and stops once it's predicted to gain under 8 meV more (16 in r²SCAN, after its first step), so distances may be a few hundredths of an Å off its own minimum, or still the last one's. One k-point can split bonds that should be equal, by as much as 6% for a soft centre in a narrow gap, and so a splitting of that size doesn't show a real distortion. A guest's move off its site may be false too. Orbitals are Kohn–Sham ones at the supercell's one k-point, which misses the band edges, and count from that functional's own valence-band top with no correction for the cell's charge, so they aren't transition levels. The nearest atoms needn't all be bonded.", "host_band_edges_on_r²SCAN+rVV10's_structure_with_the_mean_potentials_aligned": {"r²SCAN+rVV10": {"valence_band_top_eV": 0.0, "conduction_band_bottom_eV": 1.24}, "HSE06": {"valence_band_top_eV": -0.19, "conduction_band_bottom_eV": 1.43}}, "host_static_permittivity_in_r²SCAN_principal_values": [16.8, 17.2, 20.9], "r²SCAN+rVV10": {"moments_and_shares": "within VASP's atomic spheres", "nearest_atoms_of_the_replaced_atom_Å": {"S": [2.44, 2.44], "Se": [2.57]}, "by_charge": {"+1": {"nearest_atoms_Å": {"S": [2.36, 2.37, 2.61], "Se": [2.58]}, "guest_off_its_site_Å": 0.88, "largest_move_of_a_host_atom_Å": 0.44, "the_cell's_moment_μB": 0, "highest_filled_orbital": {"eV": -0.22, "percent_on_the_guest": 1}, "lowest_empty_orbital": {"eV": 0.08, "percent_on_the_guest": 23}}, "0": {"nearest_atoms_Å": {"S": [2.33, 2.33], "Se": [2.69]}, "guest_off_its_site_Å": 0.88, "largest_move_of_a_host_atom_Å": 0.36, "percent_of_the_trapped_carrier_on_the_guest": 28}, "-1": {"nearest_atoms_Å": {"S": [2.3, 2.3], "Se": [3.02]}, "guest_off_its_site_Å": 1.09, "largest_move_of_a_host_atom_Å": 0.4, "the_cell's_moment_μB": 0, "highest_filled_orbital": {"eV": -0.02, "percent_on_the_guest": 15}, "lowest_empty_orbital": {"eV": 1.35, "percent_on_the_guest": 1}}, "-3": {"nearest_atoms_Å": {"Ge": [2.5, 2.5], "S": [2.67, 2.69, 2.98]}, "guest_off_its_site_Å": 0.64, "largest_move_of_a_host_atom_Å": 0.69, "the_cell's_moment_μB": 0, "highest_filled_orbital": {"eV": 0.36, "percent_on_the_guest": 14}, "lowest_empty_orbital": {"eV": 1.37, "percent_on_the_guest": 1}}}}, "HSE06": {"moments_and_shares": "Hirshfeld's and Voronoi's, in our DFT code", "nearest_atoms_of_the_replaced_atom_Å": {"S": [2.43, 2.44], "Se": [2.56]}, "by_charge": {"+1": {"nearest_atoms_Å": {"S": [2.36, 2.36, 2.58], "Se": [2.54]}, "guest_off_its_site_Å": 0.88, "largest_move_of_a_host_atom_Å": 0.47, "the_cell's_moment_μB": 0, "highest_filled_orbital": {"eV": -0.22, "percent_on_the_guest": 0}, "lowest_empty_orbital": {"eV": 0.42, "percent_on_the_guest": 18}}, "0": {"nearest_atoms_Å": {"S": [2.32, 2.32], "Se": [2.7]}, "guest_off_its_site_Å": 0.92, "largest_move_of_a_host_atom_Å": 0.37, "the_cell's_moment_μB": 1, "moment_on_the_guest_μB": 0.18, "highest_filled_orbital": {"eV": -0.16, "percent_on_the_guest": 6}, "lowest_empty_orbital": {"eV": 0.48, "percent_on_the_guest": 17}}, "-1": {"nearest_atoms_Å": {"S": [2.3, 2.31], "Se": [3.03]}, "guest_off_its_site_Å": 1.06, "largest_move_of_a_host_atom_Å": 0.4, "the_cell's_moment_μB": 0, "highest_filled_orbital": {"eV": -0.06, "percent_on_the_guest": 8}, "lowest_empty_orbital": {"eV": 1.75, "percent_on_the_guest": 1}}, "-3": {"nearest_atoms_Å": {"Ge": [2.52, 2.54], "S": [2.66, 2.69, 3.0], "Se": [3.15]}, "guest_off_its_site_Å": 0.62, "largest_move_of_a_host_atom_Å": 0.71, "the_cell's_moment_μB": 0, "highest_filled_orbital": {"eV": 0.41, "percent_on_the_guest": 12}, "lowest_empty_orbital": {"eV": 1.77, "percent_on_the_guest": 0}}}}, "DD-RSH-CAM": {"moments_and_shares": "Hirshfeld's and Voronoi's, in our DFT code", "nearest_atoms_of_the_replaced_atom_Å": {"S": [2.44, 2.44], "Se": [2.57]}, "by_charge": {"+1": {"nearest_atoms_Å": {"S": [2.38, 2.38, 2.62], "Se": [2.57]}, "guest_off_its_site_Å": 0.86, "largest_move_of_a_host_atom_Å": 0.44, "the_cell's_moment_μB": 0, "highest_filled_orbital": {"eV": -0.21, "percent_on_the_guest": 1}, "lowest_empty_orbital": {"eV": 0.41, "percent_on_the_guest": 15}}, "0": {"nearest_atoms_Å": {"S": [2.35, 2.35], "Se": [2.72]}, "guest_off_its_site_Å": 0.88, "largest_move_of_a_host_atom_Å": 0.38, "the_cell's_moment_μB": 1, "moment_on_the_guest_μB": 0.15, "highest_filled_orbital": {"eV": -0.17, "percent_on_the_guest": 4}, "lowest_empty_orbital": {"eV": 0.49, "percent_on_the_guest": 14}}, "-1": {"nearest_atoms_Å": {"S": [2.32, 2.33], "Se": [3.03]}, "guest_off_its_site_Å": 1.03, "largest_move_of_a_host_atom_Å": 0.4, "the_cell's_moment_μB": 0, "highest_filled_orbital": {"eV": -0.08, "percent_on_the_guest": 6}, "lowest_empty_orbital": {"eV": 1.7, "percent_on_the_guest": 1}}, "-3": {"nearest_atoms_Å": {"Ge": [2.54, 2.56], "S": [2.68, 2.71, 3.0], "Se": [3.15]}, "guest_off_its_site_Å": 0.61, "largest_move_of_a_host_atom_Å": 0.7, "the_cell's_moment_μB": 0, "highest_filled_orbital": {"eV": 0.43, "percent_on_the_guest": 12}, "lowest_empty_orbital": {"eV": 1.72, "percent_on_the_guest": 0}}}}}, "structure": {"host": {"relaxed_in": "r²SCAN+rVV10", "relaxed_by": "our DFT code", "cell": {"a": 5.773, "b": 5.773, "c": 11.269, "alpha": 101.96, "beta": 101.63, "gamma": 101.46}, "sites": [["Ge", "2i", 0.1141, 0.2519, 0.1172], ["Ge", "2i", 0.2436, 0.6238, 0.6297], ["Ge", "2i", 0.2426, 0.8629, 0.371], ["Ge", "2i", 0.3783, 0.2491, 0.8775], ["Se", "2i", 0.299, 0.2985, 0.3499], ["S", "2i", 0.1939, 0.2135, 0.657], ["S", "2i", 0.2077, 0.6946, 0.1495], ["S", "2i", 0.2966, 0.8087, 0.8512]], "starting_structure": "an ordered model of a disordered alloy, made by putting other elements into a structure from the Materials Project or the Crystallography Open Database and relaxing it with the learned potential PET-OMat"}, "defect_in_r²SCAN+rVV10": {"supercell_vectors_Å": [[2.353, -11.303, 0.0], [-11.546, -0.059, -0.001], [-3.515, 2.827, -10.665]], "the_16_nearest_atoms_from_the_guest_by_charge_Å": {"+1": [["S", -1.97, -1.21, 0.46], ["S", 0.76, 2.2, 0.45], ["Se", 1.02, -0.78, 2.24], ["S", -0.63, 0.54, -2.47], ["Ge", -2.79, 2.25, 0.17], ["Ge", -2.16, -0.62, 2.86], ["Ge", 0.54, -2.75, -2.31], ["Ge", 2.79, 0.08, -2.33], ["Ge", 0.15, 2.31, 2.85], ["S", -2.21, 1.8, 2.5], ["Ge", 3.11, 2.3, 0.21], ["Ge", -0.68, 3.04, -2.31], ["Ge", -1.6, -3.53, 0.19], ["Ge", -3.09, 0.1, -2.36], ["S", 1.77, -3.75, 0.41], ["S", 4.03, -0.97, 0.42]], "0": [["S", 0.76, 2.18, 0.26], ["S", -1.97, -1.22, 0.25], ["Se", 1.11, -0.88, 2.29], ["S", -0.62, 0.53, -2.86], ["Ge", -2.16, -0.63, 2.62], ["Ge", 0.16, 2.28, 2.63], ["Ge", -2.77, 2.23, -0.02], ["S", -2.21, 1.79, 2.31], ["Ge", 0.5, -2.71, -2.54], ["Ge", 2.76, 0.13, -2.58], ["Ge", 3.1, 2.29, 0.02], ["Ge", -1.6, -3.53, 0.01], ["Ge", -0.67, 2.98, -2.55], ["Ge", -3.03, 0.11, -2.61], ["S", 4.02, -0.96, 0.27], ["S", 1.76, -3.75, 0.25]], "-1": [["S", -1.86, -1.33, 0.22], ["S", 0.91, 2.1, 0.27], ["Se", 1.31, -1.03, 2.52], ["S", -0.43, 0.4, -2.99], ["Ge", -1.96, -0.76, 2.58], ["Ge", -2.61, 2.12, 0.0], ["Ge", 0.34, 2.15, 2.62], ["S", -2.06, 1.69, 2.33], ["Ge", -0.48, 2.82, -2.55], ["Ge", 0.65, -2.81, -2.52], ["Ge", -2.81, -0.01, -2.62], ["Ge", 2.91, 0.04, -2.58], ["Ge", 3.26, 2.15, 0.05], ["Ge", -1.42, -3.64, 0.04], ["S", 1.92, -3.83, 0.33], ["S", 4.16, -1.08, 0.35]], "-3": [["Ge", 2.12, 0.42, -1.26], ["Ge", 0.04, -2.11, -1.35], ["S", -2.44, -0.56, 0.92], ["S", -0.02, 2.51, 0.97], ["S", -1.36, 1.14, -2.39], ["Se", 0.54, -0.43, 3.09], ["S", 3.45, -0.47, 0.96], ["S", 2.36, -1.88, -2.01], ["S", 1.18, -3.33, 0.98], ["Ge", 2.32, 2.82, 0.71], ["Ge", -2.25, -2.9, 0.67], ["Ge", -2.66, -0.19, 3.25], ["Ge", -0.41, 2.66, 3.29], ["Ge", -3.3, 2.63, 0.71], ["Ge", -1.41, 3.54, -1.98], ["Ge", -3.72, 0.69, -2.04]]}}}, "notes": {"on all the methods": ["Charges from +3 to −3 were calculated, in a supercell of 64 atoms whose images lie 11.5 Å apart. There, at one mean-value k-point, away from Γ, VASP relaxed 137 defect structures with PBEsol, and then, with r²SCAN+rVV10, the best at each charge that the defect held. A relaxation stops, often at its first step in the second functional, once it is predicted to gain under 4 meV more in the first or 8 meV in the second (16 after its first step), and that gain is counted. One that runs out of steps may have up to 50 meV left. The size correction (after Kumagai and Oba) uses a static permittivity of 17 to 21 by axis. Of the structures in PBEsol, 44 began from random distortions on the reported site, at charges of +1, 0, −1, −2 and −3, and six of these came to no usable end. Where PBEsol left other forms near the best there, the lowest few were relaxed in r²SCAN+rVV10 too. Last, eleven in PBEsol began from the best structure of a nearby charge. That stage found no clearly lower state that is counted. Since the first supercell's size can decide between close structures, one more of them, at a charge of −3, was relaxed in r²SCAN+rVV10 in a larger one too. No clearly lower state came of that. Each of three sites of Ge had its own search through the charges. The numbers here are for the site Ge1, on which the defect costs least in PBEsol at a charge of +1. Of the four sites that Ge has, only three were calculated.", "The levels on the other sites are only for information, and are from r²SCAN+rVV10's energies in the first supercell, counted from HSE06's valence-band top. On Ge4 it costs 0.12 eV less in mid-gap, and has (+1/−1) at 0.05 eV; (−1/−3) at 1.23 eV. On Ge3 it costs 0.01 eV more in mid-gap, and has (0/−1) shallow, about 0.043 eV from the valence-band top by a hydrogen-like model.", "Only the nearest neighbours are listed, so longer bonds may be left out.", "An element's sites are numbered in the order in which the structure lists them.", "Every value leaves out spin–orbit coupling, which in r²SCAN+rVV10 hardly changes the host's gap. It is strong in the 5d shell of Au, so any level or spin that involves that shell is less sure.", "The host was relaxed with its symmetry kept. On a coarser k-mesh that both codes took, VASP's gap with the supercell's PAW files differs from our DFT code's in HSE06 by +0.005 eV (+0.3%), and in DD-RSH-CAM by +0.045 eV (+2.9%). The conduction-band bottom is set by our DFT code's gap, so depths below it from VASP's cells would change by as much against VASP's own.", "DD-RSH-CAM's share of exact exchange comes from the electronic permittivity in r²SCAN, and wasn't made self-consistent. Fitted to the screening in the random-phase approximation on r²SCAN's bands, its inverse range is 1.26 Å⁻¹.", "The search can still miss a lower structure. In 91 settled defects of a random sample, twelve further random starting structures at each charge that they held lowered the least energy at some Fermi level by over 0.1 eV in 11, in r²SCAN's first supercell. The median of those falls was 0.4 eV (17% of the gap), and the largest 1.9 eV. Counting unstable charges too, 27 of 424 states fell by over 0.1 eV. This record's values include no such further random structures.", "To scale any error here, 0.1 eV is 6.2% of this crystal's gap in HSE06. The tests and other runs of ours that the methods' notes cite mostly used earlier builds of the programs."], "on r²SCAN+rVV10": ["Aligned by the mean electrostatic potential, HSE06's valence-band top lies 0.19 eV below r²SCAN+rVV10's, and its conduction-band bottom 0.19 eV above r²SCAN+rVV10's, whose gap is 1.24 eV with the supercell's settings. Unless it is said below, a deep level stays put while those edges move, so its depth changes by that edge's shift.", "With r²SCAN+rVV10, VASP also relaxed the states that are stable or nearly so in a larger supercell, of 144 atoms whose images lie 15.3 Å apart, and corrected them likewise. That changed their energies by +0.03 eV at +1, +0.05 eV at 0, +0.09 eV at 0 with the hole trapped, +0.03 eV at −1, −0.02 eV at −2 and −0.08 eV at −3. In that cell they and the perfect crystal were last relaxed with four k-points in place of one, which by itself changed their energies by up to 0.04 eV, except that a state with a trapped or a widely spread carrier kept one, and takes that change from a state without it. The results include those changes, while the structures and the relaxation that follows a capture are the first cell's. Any other charge takes the change of the nearest one that was repeated without a trapped carrier. Counting from the valence-band top, the first cell alone gave (+1/0) unsettled at 0.01 eV; (0/−1) at 0.42 eV; (−1/−3) at 1.18 eV.", "The level (+1/0) isn't settled, since if the localised hole comes out too deep, it comes out too near the valence band. The crossing (+1/−1) doesn't depend on that, and lies 0.22 eV above the valence-band top. At the level (0/−1) the hole is localised on and around one Au (one with 2 S and 1 Se neighbours). Its energy is taken from the orbital that it empties, in the distorted cell with that orbital filled, since r²SCAN would spread it out, and moves with the valence-band top from r²SCAN to HSE06. The level (−1/−3) takes more than one electron at once, but there the charge −2 lies 0.07 eV higher, so near that a negative U isn't shown.", "At a charge of +1, it has 3 S at 2.36 to 2.61 Å and 1 Se at 2.58 Å, where Ge had 2 S at 2.44 Å and 1 Se at 2.56 Å, and lies 0.9 Å off the site. At a charge of −1, it has 2 S at 2.30 Å, where Ge had 2 S at 2.44 Å and 1 Se at 2.56 Å (of which 1 Se is now 3.02 Å away), and lies 1.1 Å off the site. At a charge of −3, it has 2 Ge at 2.50 Å and 3 S at 2.67 to 2.98 Å, where Ge had 2 S at 2.44 Å and 1 Se at 2.56 Å (of which 1 Se is now 3.17 Å away), and lies 0.6 Å off the site. At a charge of 0 the defect has the localised hole. 28% of its orbital is on one Au, with 21% on one Se nearby. The Au's 2 bonds to S, of 2.30 Å, lengthen by 0.03 Å, and its bond to Se, of 3.02 Å, shortens by 0.33 Å. The Au moves 0.20 Å relative to those neighbours.", "These energies put the crystal 27 meV per atom above its competing phases of other formulas, which is within the functional's error, so it is taken as level with them, which narrows the chemical potentials' range or fixes them.", "At a charge of −3 the defect can capture a hole from the valence-band top, which frees 1.05 eV. The atoms then move, by 6.9 amu^½ Å in mass-weighted distance, and give 0.27 eV to phonons, so the emission peaks at 0.78 eV. By the forces that set off that motion, the phonons' mean energy is 17 meV, and so the Huang–Rhys factor is 16. That makes the band 0.16 eV wide at half its height in the cold, and 0.28 eV at 300 K. The two states' parabolas cross 0.57 eV up, which is the classical barrier to capture without light. Any error in HSE06's gap passes into these energies. This capture is at the level (−2/−3), 1.05 eV above the valence-band top and 0.57 eV below the conduction-band bottom. That isn't among the levels above, since the state at a charge of −2 misses being stable by 0.07 eV where it comes nearest. In that state, with one unpaired electron and 64% of the atoms' spin on two Ge, one Au and two S, it has 2 Ge at 2.57 Å and 3 S at 2.63 to 2.71 Å, where Ge had 2 S at 2.44 Å and 1 Se at 2.56 Å (of which 1 Se is now 3.46 Å away), and lies 1.0 Å off the site. Stiff modes rule the phonons' mean energy, so the Huang–Rhys factor is a lower bound. This isn't the light of a transition within Au's own d or f shells, which wasn't calculated. In our tests of an earlier version of this method in GaN, emission peaks were 0.15 to 0.9 eV too low, or 4 to 26% of its gap.", "Where Au has a partly filled d or f shell, its levels are less sure, since r²SCAN misplaces such a shell.", "These numbers aren't settled, and are only for information. Counted from the valence-band top, the runs put the level (+1/0) at 0.08 eV.", "With the Fermi level less than 0.31 eV below the conduction-band bottom its energy is below zero, so it would form until it had pushed the Fermi level back.", "In GaN, two holes that spread as far over their neighbours as this one still came out about 0.2 eV too deep, or 6% of its gap, in the larger supercell. The charge 0 is stable by only 0.14 eV, which is within this method's error, so it may not be stable at all.", "The chemical potentials rest on energies at 0 K in r²SCAN+rVV10, by our DFT code, of the elements, the host and any competing phases, each relaxed within its symmetry and searched for lower magnetic states in small cells. Those phases were picked from lists of known and predicted crystals by earlier calculations and learned potentials' estimates, so one may have been missed. Unmeasured cells that seem to be only the host with a little of the guest weren't counted."], "on HSE06": ["Our DFT code then relaxed the perfect cell and six of the defect's structures in HSE06, on the same lattice but without dispersion forces. The perfect cell's atoms moved by up to 0.02 Å, which gained 0.02 eV, and the defect's structures were given the same moves beforehand. The valence-band top and the gap of 1.64 eV are HSE06's by our DFT code for the crystal's own cell, whose atoms were relaxed likewise, but on a k-mesh and with its symmetry kept. That widened the gap by 0.02 eV.", "At each structure's end our DFT code searched for a lower electronic state, with the net spin free. The atoms were held in that search, so it can miss a state that is lower only once they have moved. For the states that count it found none more than 0.03 eV lower.", "With r²SCAN+rVV10, VASP also relaxed the states that are stable or nearly so in a larger supercell, of 144 atoms whose images lie 15.3 Å apart, and corrected them likewise. That changed their energies by +0.03 eV at +1, +0.09 eV at 0, +0.03 eV at −1, −0.02 eV at −2 and −0.08 eV at −3. In that cell they and the perfect crystal were last relaxed with four k-points in place of one, which by itself changed their energies by up to 0.04 eV, except that a state with a trapped or a widely spread carrier kept one, and takes that change from a state without it. HSE06 wasn't run in that cell, and its energies at those charges are given the same changes. Any other charge takes the change of the nearest one that was repeated without a trapped carrier. Where its own hole is spread and not trapped, that state takes the change of the one without it.", "As the Fermi level rises through the gap, the defect's charge goes from +1 to 0, then −1, then −3. (+1/0) lies 0.08 eV above the valence-band top and 1.55 eV below the conduction-band bottom. (0/−1) lies 0.22 eV above the valence-band top and 1.42 eV below the conduction-band bottom. (−1/−3) lies 1.25 eV above the valence-band top and 0.39 eV below the conduction-band bottom. It takes more than one electron at once (negative U), and there the charge −2 lies 0.17 eV higher.", "Counting from the valence-band top, the study from r²SCAN+rVV10's energies, in HSE06's gap of 1.62 eV on r²SCAN's structure, has (+1/0) unsettled at 0.08 eV; (0/−1) at 0.36 eV; (−1/−3) at 1.12 eV. That study's energy at a charge of 0 isn't plain r²SCAN's, whose self-interaction tends to spread a carrier. The trapped hole's energy is taken from its orbital, as calculated in the same structure without that carrier.", "At a charge of +1, it has 3 S at 2.36 to 2.58 Å and 1 Se at 2.54 Å, where Ge had 2 S at 2.43 Å and 1 Se at 2.55 Å, and lies 0.9 Å off the site. At a charge of 0, with one unpaired electron and 43% of the atoms' spin on one Se and one Au, it has 2 S at 2.32 Å and 1 Se at 2.70 Å, where Ge had 2 S at 2.43 Å and 1 Se at 2.55 Å, and lies 0.9 Å off the site. At a charge of −1, it has 2 S at 2.31 Å, where Ge had 2 S at 2.43 Å and 1 Se at 2.55 Å (of which 1 Se is now 3.03 Å away), and lies 1.1 Å off the site. At a charge of −3, it has 2 Ge at 2.53 Å and 3 S at 2.66 to 3.00 Å, where Ge had 2 S at 2.43 Å and 1 Se at 2.55 Å (of which 1 Se is now 3.15 Å away), and lies 0.6 Å off the site, and 2 Ge atoms have moved 0.5 to 0.7 Å towards the defect's site.", "The defect's own relaxation in HSE06 gained 0.02 eV at +1, 0.01 eV at 0, 0.01 eV at −1, 0.02 eV at −2 and 0.03 eV at −3. With self-interaction taken out, the study in r²SCAN traps a hole 0.36 eV from the valence-band top, at a charge of 0. Methods can differ by half an eV or more on such a carrier, even on one structure.", "The following capture's numbers are only for information, and aren't settled, since one of its two states isn't counted as stable. At a charge of −3 the defect can capture a hole from the valence-band top, which frees 1.08 eV. The atoms then move, by 7.2 amu^½ Å in mass-weighted distance, and give 0.29 eV to phonons, so the emission peaks at 0.79 eV. By the forces that set off that motion, the phonons' mean energy is 17 meV, and so the Huang–Rhys factor is 17. That makes the band 0.17 eV wide at half its height in the cold, and 0.29 eV at 300 K. The two states' parabolas cross 0.54 eV up, which is the classical barrier to capture without light. Any error in HSE06's gap passes into these energies. This capture is at the level (−2/−3), 1.08 eV above the valence-band top and 0.56 eV below the conduction-band bottom. That isn't among the levels above, since the state at a charge of −2 misses being stable by 0.17 eV where it comes nearest. In that state, with one unpaired electron and 63% of the atoms' spin on two Ge, one Au and two S, it has 2 Ge at 2.60 Å and 3 S at 2.64 to 2.72 Å, where Ge had 2 S at 2.43 Å and 1 Se at 2.55 Å (of which 1 Se is now 3.47 Å away), and lies 1.0 Å off the site.", "Where Au has a partly filled d or f shell, its levels are less sure, since its starting structures and spins come from semilocal functionals, and a hybrid too can misplace such a shell.", "The charge 0 is stable by only 0.07 eV, which is within this method's error, so it may not be stable at all. The level (+1/0) lies so near the valence-band top that the charge +1 may not be stable."], "on DD-RSH-CAM": ["Our DFT code then relaxed the perfect cell and six of the defect's structures in DD-RSH-CAM, on the same lattice but without dispersion forces. The perfect cell's atoms moved by up to 0.01 Å, which gained 0.01 eV, and the defect's structures were given the same moves beforehand. The valence-band top and the gap of 1.57 eV are DD-RSH-CAM's by our DFT code for the crystal's own cell, whose atoms were relaxed likewise, but on a k-mesh and with its symmetry kept. That widened the gap by 0.01 eV. DD-RSH-CAM's share of exact exchange falls from 100% at short range to 9% at long range, which is the inverse of the crystal's electronic permittivity, and is half way between at 0.4 Å.", "At each structure's end our DFT code searched for a lower electronic state, with the net spin free. The atoms were held in that search, so it can miss a state that is lower only once they have moved. For the states that count it found none more than 0.03 eV lower.", "With r²SCAN+rVV10, VASP also relaxed the states that are stable or nearly so in a larger supercell, of 144 atoms whose images lie 15.3 Å apart, and corrected them likewise. That changed their energies by +0.03 eV at +1, +0.09 eV at 0, +0.03 eV at −1, −0.02 eV at −2 and −0.08 eV at −3. In that cell they and the perfect crystal were last relaxed with four k-points in place of one, which by itself changed their energies by up to 0.04 eV, except that a state with a trapped or a widely spread carrier kept one, and takes that change from a state without it. DD-RSH-CAM wasn't run in that cell, and its energies at those charges are given the same changes. Any other charge takes the change of the nearest one that was repeated without a trapped carrier. Where its own hole is spread and not trapped, that state takes the change of the one without it.", "As the Fermi level rises through the gap, the defect's charge goes from +1 to 0, then −1, then −3. (+1/0) lies 0.05 eV above the valence-band top and 1.52 eV below the conduction-band bottom. (0/−1) lies 0.20 eV above the valence-band top and 1.37 eV below the conduction-band bottom. (−1/−3) lies 1.25 eV above the valence-band top and 0.33 eV below the conduction-band bottom. It takes more than one electron at once (negative U), and there the charge −2 lies 0.13 eV higher.", "Counting from the valence-band top, the study from r²SCAN+rVV10's energies, in HSE06's gap of 1.6 eV, has (+1/0) unsettled at 0.08 eV; (0/−1) at 0.36 eV; (−1/−3) at 1.12 eV. That puts (0/−1) 1.25 eV and (−1/−3) 0.50 eV below HSE06's conduction-band bottom. That study's energy at a charge of 0 isn't plain r²SCAN's, whose self-interaction tends to spread a carrier. The trapped hole's energy is taken from its orbital, as calculated in the same structure without that carrier.", "At a charge of +1, it has 3 S at 2.38 to 2.62 Å and 1 Se at 2.57 Å, where Ge had 2 S at 2.43 Å and 1 Se at 2.56 Å, and lies 0.9 Å off the site. At a charge of 0, with one unpaired electron and 39% of the atoms' spin on one Se and one Au, it has 2 S at 2.35 Å and 1 Se at 2.72 Å, where Ge had 2 S at 2.43 Å and 1 Se at 2.56 Å, and lies 0.9 Å off the site. At a charge of −1, it has 2 S at 2.32 Å, where Ge had 2 S at 2.43 Å and 1 Se at 2.56 Å (of which 1 Se is now 3.03 Å away), and lies 1.0 Å off the site. At a charge of −3, it has 2 Ge at 2.55 Å and 3 S at 2.68 to 3.00 Å, where Ge had 2 S at 2.43 Å and 1 Se at 2.56 Å (of which 1 Se is now 3.15 Å away), and lies 0.6 Å off the site.", "The defect's own relaxation in DD-RSH-CAM gained 0.02 eV at +1, 0.01 eV at 0, 0.02 eV at −1, 0.03 eV at −2 and 0.03 eV at −3. With self-interaction taken out, the study in r²SCAN traps a hole 0.36 eV from the valence-band top, at a charge of 0. Methods can differ by half an eV or more on such a carrier, even on one structure.", "The following capture's numbers are only for information, and aren't settled, since one of its two states isn't counted as stable. At a charge of −3 the defect can capture a hole from the valence-band top, which frees 1.12 eV. The atoms then move, by 7.0 amu^½ Å in mass-weighted distance, and give 0.27 eV to phonons, so the emission peaks at 0.85 eV. By the forces that set off that motion, the phonons' mean energy is 17 meV, and so the Huang–Rhys factor is 16. That makes the band 0.16 eV wide at half its height in the cold, and 0.28 eV at 300 K. The two states' parabolas cross 0.66 eV up, which is the classical barrier to capture without light. Any error in DD-RSH-CAM's gap passes into these energies. This capture is at the level (−2/−3), 1.12 eV above the valence-band top and 0.45 eV below the conduction-band bottom. That isn't among the levels above, since the state at a charge of −2 misses being stable by 0.13 eV where it comes nearest. In that state, with one unpaired electron and 60% of the atoms' spin on two Ge, one Au and two S, it has 2 Ge at 2.62 Å and 3 S at 2.66 to 2.75 Å, where Ge had 2 S at 2.43 Å and 1 Se at 2.56 Å (of which 1 Se is now 3.44 Å away), and lies 0.9 Å off the site.", "Where Au has a partly filled d or f shell, its levels are less sure, since its starting structures and spins come from semilocal functionals, and a hybrid too can misplace such a shell.", "The charge 0 is stable by only 0.08 eV, which is within this method's error, so it may not be stable at all. The level (+1/0) lies so near the valence-band top that the charge +1 may not be stable."]}, "run_times": ["HSE06 single point, with a search for lower states, in our DFT code, 2 runs (64 atoms): 227 to 811 s each on 8 vCPUs (AMD EPYC, Intel Xeon).", "HSE06 relaxation, with a search for lower states, in our DFT code, 7 runs (64 atoms): 302 to 1,642 s each on 8 vCPUs (AMD EPYC, Intel Xeon).", "HSE06 band edges of the host in our DFT code, 2 runs (16 atoms): 45 to 98 s each on 16 vCPUs (Intel Xeon).", "HSE06 relaxation of the host's own cell in our DFT code (16 atoms): 64 s on 8 vCPUs (Intel Xeon).", "DD-RSH-CAM single point, with a search for lower states, in our DFT code, 2 runs (64 atoms): 400 to 594 s each on 8 vCPUs (AMD EPYC, Intel Xeon).", "DD-RSH-CAM relaxation, with a search for lower states, in our DFT code, 7 runs (64 atoms): 508 to 2,407 s each on 8 vCPUs (AMD EPYC, Intel Xeon).", "DD-RSH-CAM band edges of the host in our DFT code, 2 runs (16 atoms): 66 to 135 s each on 16 vCPUs (Intel Xeon).", "DD-RSH-CAM relaxation of the host's own cell in our DFT code (16 atoms): 215 s on 8 vCPUs (Intel Xeon).", "HSE06 single point of a reference in our DFT code, 2 runs (1 to 2 atoms): 9 to 20 s each on 8 vCPUs (AMD EPYC).", "r²SCAN+rVV10 single point, with a search for lower states, in our DFT code, 5 runs (64 atoms): 47 to 150 s each on 8 vCPUs (AMD EPYC, Intel Xeon).", "r²SCAN+rVV10 single point of a reference in our DFT code, 2 runs (1 to 2 atoms): 3 to 4 s each on 8 vCPUs (AMD EPYC)."]}